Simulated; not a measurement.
{"material": "amorphous SiO₂/largely crystalline HfO₂ with an oxide layer of 50% La and 50% Lu, at 10.9×10¹⁴ cations/cm²", "family": "thinner and thicker dipole layers between amorphous silica and largely crystalline hafnia", "design": {"dopant": "La", "codopant": "Lu", "share": 50, "cations": 12}, "added_cations_1e14_per_cm2": {"La": 5.44, "Lu": 5.44}, "method": "Learned potentials made this structure. NEP89 quenched the two films, and PET-MAD relaxed them, and then, with every mass set to 25 u, melted the middle of the stack at 5000 K, held it at 3200 K for 4.5 ps, cooled it to 1400 K in 9 ps and then to 100 K, and relaxed it. r²SCAN at 500 eV (PAW, Γ point, dipole correction) then relaxed it for up to 12 steps, towards 0.12 eV/Å. Atoms tagged 0 stayed where the potentials put them, and those tagged 2 moved as one body. The undoped stacks' and crystalline oxides' values were calculated beforehand in the DFT code, with the same PAW files. A threshold shift is the vacuum step of a blank, which is the same stack with a layer of HfO₂, less this stack's. The blank's layer has as many cations as this one. What HSE06 adds to the blank is taken from a blank with eight. No cell was tested for whether bonds still join the silica to the hafnia.", "check_against_measurements": "At this dose the method failed its check. With La, Al and Y, mean shifts from the blank were 0.37 V off, where predicting no shift gives 0.29, though the three came out in the measured order. From the stack with no layer, which wasn't the check's zero, they were 0.20 V off. The measured values were interpolated or scaled from other doses, and the other elements and quantities are unchecked at this one. Measured with La alone, in other stacks: −55 mV for each 10¹⁴/cm² (Suarez-Segovia et al., IEEE Electron Device Letters), and −0.35 V from a cap of unknown dose (Sato et al., VLSI Symposium 2008). No measured shift was compared for Lu.", "limits": "There is no silicon channel, gate metal or fixed charge, and the layer was put at the interface by hand. The potentials have no explicit long-range electrostatics. PET-MAD's energies favour large dipoles more than r²SCAN's do, so it probably exaggerates differences between layers. The slab's free faces can set its gap. The melt's height is fixed by an assumed volume for each oxide, which the added thickness mostly repeats.", "note": "This is one small glass. Its step scatters from glass to glass by 0.6 to 1.2 V, depending on the layer, so only the mean of many is a prediction. A state's shares are as the DFT code divides it among the atoms, and another division would give other shares.", "zero_of_the_shifts": "The blank only adds HfO₂ to HfO₂, which should shift nothing, yet its vacuum step lies 0.41 ± 0.05 V from that of the stack with no layer, for an unknown cause. So the zero of these shifts is unsure by about that much, and those from the blank were mostly more negative than the measured ones.", "threshold_shift_of_all_cells_V": {"mean": -0.626, "standard_error": 0.07, "cells": 127, "mean_from_the_stack_with_no_layer": -0.213}, "r2SCAN": {"vacuum_step_hafnia_less_silica_eV": -2.776, "slab_gap_eV": 3.371, "highest_filled_state_shares": {"O": 0.94, "Si": 0.02, "Hf": 0.0, "La": 0.03, "Lu": 0.01}, "lowest_empty_state_shares": {"O": 0.4, "Si": 0.0, "Hf": 0.59, "La": 0.01, "Lu": 0.0}, "threshold_shift_V": 0.92, "largest_force_left_eV_per_angstrom": 0.074, "dopants": {"La": {"effective_coordination_number": 4.78, "oxygen_bond_angstrom": 2.389, "share_of_its_oxygens_on_Si": 0.48, "share_of_its_oxygens_on_Hf": 0.38}, "Lu": {"effective_coordination_number": 5.16, "oxygen_bond_angstrom": 2.194, "share_of_its_oxygens_on_Si": 0.52, "share_of_its_oxygens_on_Hf": 0.3}}, "Si_O_Si_bridges": 39, "oxygens_on_one_Si": 18, "O_O_bonds": 0}, "structure_from_the_learned_potentials": {"cell_angstrom": [10.5, 10.5, 31.0], "elements": "O O Si O O Si O Si Si O O O Si O O O O O O O O O O Si O O O O O Si Si O Si Si O O O O Si O O O O Si Si O Si Si Si O O Si Si O Si O O O Si O O O Si O Si O O Si O O O Si O O Hf O O O Hf O Hf O O O O O O Hf O O Hf O O O O O Hf O Hf O Hf O Hf O Hf Hf O Hf Hf Hf O Hf O O Hf O O Hf O Hf O Hf O O O O O O O O Hf Hf O Hf O O O O Hf O Hf O O O La La O Lu O Lu O Lu O O O O Lu Lu La La Lu O O La O O O O O O O La O O", "tags": "101110010000011110111100011001100101111000100010100000101101001000011010121221211211122112111121122211222212222121212122112212211112111222211212111111111111111111111111111111", "positions_angstrom": [[6.353, 7.004, 11.235], [4.267, 9.809, 8.904], [1.471, 1.025, 11.588], [4.854, 7.454, 16.958], [10.444, 1.471, 11.119], [1.011, 0.326, 6.857], [6.202, 9.382, 6.984], [9.138, 8.227, 13.153], [4.406, 6.244, 7.325], [1.91, 1.123, 5.755], [3.037, 5.492, 7.716], [6.726, 3.792, 5.296], [10.164, 8.204, 6.744], [1.003, 6.318, 10.192], [0.127, 7.839, 12.728], [1.407, 10.167, 12.463], [8.262, 9.098, 16.382], [7.624, 4.59, 7.714], [8.025, 2.652, 11.736], [4.304, 5.753, 12.382], [2.486, 0.84, 10.341], [2.364, 8.678, 10.234], [8.337, 10.475, 7.974], [10.288, 6.881, 9.286], [7.386, 8.302, 9.023], [1.853, 3.93, 9.451], [8.166, 8.575, 11.863], [5.408, 3.419, 7.578], [9.9, 5.67, 8.28], [1.483, 5.013, 15.646], [5.862, 6.133, 12.574], [10.489, 1.35, 7.562], [3.357, 1.663, 6.282], [1.062, 4.701, 10.637], [8.288, 2.269, 6.642], [2.064, 2.088, 12.687], [1.864, 4.854, 11.997], [0.89, 8.814, 17.23], [7.668, 7.716, 10.562], [9.252, 4.658, 5.792], [2.946, 2.609, 7.563], [0.332, 9.541, 6.131], [5.246, 2.909, 12.286], [2.288, 4.052, 7.891], [7.985, 3.82, 6.324], [8.599, 2.178, 9.278], [9.314, 2.565, 10.712], [4.647, 9.438, 7.363], [2.736, 10.001, 9.438], [0.233, 6.815, 6.109], [1.908, 10.267, 8.081], [6.268, 4.406, 8.567], [8.918, 1.454, 7.881], [4.84, 5.424, 5.96], [9.923, 1.536, 16.991], [10.433, 8.205, 8.358], [6.949, 4.849, 12.504], [6.408, 3.884, 10.065], [7.622, 9.087, 7.637], [9.012, 6.855, 10.284], [4.16, 0.255, 6.51], [5.475, 5.844, 8.534], [8.242, 10.268, 15.247], [4.175, 7.852, 7.116], [10.364, 5.351, 6.747], [8.543, 8.26, 6.585], [1.026, 4.237, 6.89], [6.586, 3.48, 11.642], [5.981, 6.564, 14.141], [4.233, 2.712, 5.366], [8.969, 9.67, 13.934], [5.255, 3.833, 5.981], [5.665, 6.266, 19.994], [6.638, 0.84, 25.644], [6.857, 2.626, 21.446], [6.641, 4.34, 25.654], [1.387, 0.838, 25.644], [5.554, 9.37, 20.016], [2.682, 9.581, 25.275], [0.413, 9.673, 20.037], [6.88, 5.996, 21.632], [9.408, 2.588, 23.885], [5.51, 0.74, 21.838], [7.918, 4.409, 21.151], [5.321, 2.629, 20.028], [9.08, 7.84, 25.696], [6.686, 6.087, 23.692], [1.534, 10.392, 18.31], [9.817, 0.528, 18.248], [6.683, 9.59, 23.687], [4.385, 4.571, 20.008], [0.242, 0.798, 22.034], [3.082, 6.233, 19.992], [5.527, 7.863, 22.092], [6.687, 2.596, 23.69], [0.284, 7.873, 22.022], [1.554, 6.056, 21.517], [1.435, 6.084, 23.692], [2.685, 2.584, 25.278], [6.639, 7.841, 25.645], [6.903, 9.644, 21.599], [0.436, 4.382, 22.087], [7.934, 9.587, 25.27], [4.155, 9.583, 23.885], [0.021, 0.838, 24.17], [7.935, 2.586, 25.274], [5.462, 0.631, 17.996], [7.935, 6.087, 25.277], [2.684, 6.082, 25.28], [0.02, 7.837, 24.171], [3.828, 7.834, 25.702], [4.37, 0.711, 19.922], [3.833, 4.332, 25.704], [8.234, 9.678, 20.001], [5.269, 7.834, 24.174], [8.041, 7.656, 21.48], [4.157, 6.084, 23.891], [9.396, 0.93, 20.308], [1.387, 7.834, 25.647], [0.024, 4.337, 24.175], [3.557, 1.799, 15.446], [1.723, 9.667, 21.633], [9.079, 0.834, 25.695], [9.406, 9.588, 23.879], [5.452, 4.393, 21.968], [3.827, 0.829, 25.698], [1.437, 2.594, 23.691], [2.989, 9.449, 19.86], [2.785, 7.876, 21.935], [0.24, 2.482, 19.98], [4.187, 7.828, 20.542], [5.274, 4.336, 24.178], [2.834, 1.56, 18.886], [1.464, 2.592, 21.558], [2.788, 0.939, 21.473], [4.16, 2.587, 23.891], [1.433, 9.585, 23.688], [9.083, 4.335, 25.698], [5.269, 0.834, 24.172], [9.064, 2.866, 17.163], [9.596, 8.01, 20.239], [1.39, 4.337, 25.652], [10.083, 4.01, 10.756], [9.407, 6.087, 23.888], [6.624, 2.626, 17.695], [1.618, 0.562, 14.527], [3.147, 9.998, 17.226], [9.801, 7.54, 16.387], [1.34, 6.643, 15.65], [2.876, 2.887, 17.18], [2.746, 4.041, 21.037], [3.405, 3.789, 12.992], [4.47, 4.143, 18.02], [6.629, 4.234, 16.014], [3.112, 4.692, 15.201], [0.282, 6.321, 19.992], [4.687, 0.131, 15.847], [5.107, 5.624, 15.83], [2.202, 7.627, 12.128], [6.784, 8.614, 18.073], [2.816, 8.095, 16.378], [1.423, 4.456, 17.221], [8.746, 7.429, 18.523], [9.915, 4.56, 18.68], [8.822, 7.102, 14.33], [6.779, 0.43, 15.326], [0.448, 4.202, 14.738], [9.279, 5.564, 16.723], [8.027, 0.917, 21.868], [3.25, 9.316, 14.715], [7.93, 2.221, 19.692], [8.596, 4.749, 14.716], [1.064, 1.522, 16.858], [9.443, 0.868, 15.59]]}, "structure_after_r2SCAN": {"cell_angstrom": [10.5, 10.5, 31.0], "elements": "O O Si O O Si O Si Si O O O Si O O O O O O O O O O Si O O O O O Si Si O Si Si O O O O Si O O O O Si Si O Si Si Si O O Si Si O Si O O O Si O O O Si O Si O O Si O O O Si O O Hf O O O Hf O Hf O O O O O O Hf O O Hf O O O O O Hf O Hf O Hf O Hf O Hf Hf O Hf Hf Hf O Hf O O Hf O O Hf O Hf O Hf O O O O O O O O Hf Hf O Hf O O O O Hf O Hf O O O La La O Lu O Lu O Lu O O O O Lu Lu La La Lu O O La O O O O O O O La O O", "tags": "101110010000011110111100011001100101111000100010100000101101001000011010121221211211122112111121122211222212222121212122112212211112111222211212111111111111111111111111111111", "positions_angstrom": [[6.422, 7.095, 11.147], [4.267, 9.809, 8.904], [1.527, 1.144, 11.477], [5.157, 8.103, 16.748], [10.496, 1.511, 11.01], [1.011, 0.326, 6.857], [6.202, 9.382, 6.984], [9.252, 8.69, 12.941], [4.406, 6.244, 7.325], [1.91, 1.123, 5.755], [3.037, 5.492, 7.716], [6.726, 3.792, 5.296], [10.164, 8.204, 6.744], [1.039, 6.324, 10.136], [0.134, 8.079, 12.445], [1.486, 10.354, 12.449], [8.591, 9.872, 16.081], [7.624, 4.59, 7.714], [8.108, 2.714, 11.735], [4.453, 5.827, 12.404], [2.559, 0.889, 10.273], [2.368, 8.711, 10.239], [8.337, 10.475, 7.974], [10.288, 6.881, 9.286], [7.386, 8.302, 9.023], [1.883, 3.909, 9.454], [8.168, 8.838, 11.721], [5.408, 3.419, 7.578], [9.9, 5.67, 8.28], [1.714, 5.749, 15.468], [5.993, 6.269, 12.484], [10.489, 1.35, 7.562], [3.357, 1.663, 6.282], [1.127, 4.726, 10.618], [8.288, 2.269, 6.642], [2.123, 2.294, 12.49], [1.988, 4.97, 11.932], [1.194, 9.696, 16.729], [7.73, 7.815, 10.528], [9.252, 4.658, 5.792], [2.946, 2.609, 7.563], [0.332, 9.541, 6.131], [5.38, 2.97, 12.335], [2.288, 4.052, 7.891], [7.985, 3.82, 6.324], [8.599, 2.178, 9.278], [9.355, 2.611, 10.672], [4.647, 9.438, 7.363], [2.748, 10.015, 9.423], [0.233, 6.815, 6.109], [1.908, 10.267, 8.081], [6.268, 4.406, 8.567], [8.918, 1.454, 7.881], [4.84, 5.424, 5.96], [10.238, 2.288, 16.529], [10.433, 8.205, 8.358], [7.057, 4.966, 12.456], [6.441, 3.916, 10.074], [7.622, 9.087, 7.637], [9.05, 6.9, 10.329], [4.16, 0.255, 6.51], [5.475, 5.844, 8.534], [8.567, 10.954, 14.867], [4.175, 7.852, 7.116], [10.364, 5.351, 6.747], [8.543, 8.26, 6.585], [1.026, 4.237, 6.89], [6.69, 3.556, 11.647], [6.237, 6.941, 13.927], [4.233, 2.712, 5.366], [9.181, 10.229, 13.56], [5.255, 3.833, 5.981], [6.01, 7.091, 19.543], [6.967, 1.682, 25.194], [7.215, 3.484, 21.013], [6.97, 5.181, 25.204], [1.716, 1.68, 25.195], [5.897, 10.192, 19.604], [3.012, 10.422, 24.826], [0.757, 10.486, 19.605], [7.208, 6.858, 21.189], [9.738, 3.429, 23.435], [5.848, 1.581, 21.416], [8.279, 5.29, 20.731], [5.699, 3.436, 19.594], [9.409, 8.681, 25.247], [7.016, 6.928, 23.243], [1.853, 11.213, 17.897], [10.119, 1.352, 17.841], [7.012, 10.431, 23.237], [4.727, 5.393, 19.566], [0.578, 1.623, 21.599], [3.423, 7.048, 19.557], [5.85, 8.685, 21.651], [7.016, 3.438, 23.241], [0.618, 8.717, 21.593], [1.89, 6.864, 21.054], [1.764, 6.926, 23.243], [3.014, 3.425, 24.828], [6.968, 8.682, 25.196], [7.242, 10.489, 21.163], [0.775, 5.201, 21.627], [8.264, 10.428, 24.821], [4.484, 10.424, 23.435], [0.35, 1.679, 23.721], [8.265, 3.427, 24.825], [5.723, 1.383, 17.57], [8.264, 6.928, 24.828], [3.013, 6.923, 24.83], [0.349, 8.678, 23.722], [4.158, 8.675, 25.253], [4.71, 1.527, 19.49], [4.162, 5.174, 25.255], [8.594, 10.517, 19.612], [5.598, 8.676, 23.725], [8.376, 8.508, 21.093], [4.487, 6.926, 23.442], [9.747, 1.758, 19.892], [1.716, 8.675, 25.198], [0.353, 5.179, 23.725], [3.806, 2.572, 14.95], [2.067, 10.481, 21.196], [9.409, 1.676, 25.246], [9.736, 10.43, 23.429], [5.806, 5.231, 21.524], [4.157, 1.67, 25.248], [1.767, 3.435, 23.241], [3.329, 10.265, 19.424], [3.122, 8.693, 21.496], [0.631, 3.262, 19.544], [4.513, 8.65, 20.099], [5.603, 5.178, 23.729], [3.152, 2.358, 18.504], [1.841, 3.405, 21.112], [3.134, 1.743, 21.075], [4.489, 3.428, 23.441], [1.762, 10.426, 23.239], [9.412, 5.176, 25.248], [5.598, 1.676, 23.723], [9.359, 3.604, 16.64], [9.924, 8.844, 19.837], [1.72, 5.178, 25.203], [10.139, 4.054, 10.767], [9.737, 6.928, 23.439], [6.984, 3.287, 17.302], [1.837, 0.87, 14.354], [3.455, 10.825, 16.791], [10.085, 8.239, 16.13], [1.66, 7.386, 15.429], [3.151, 3.643, 16.76], [3.111, 4.869, 20.629], [3.561, 3.897, 13.005], [4.757, 4.92, 17.619], [6.901, 4.881, 15.77], [3.314, 5.324, 15.078], [0.613, 7.152, 19.566], [5.015, 0.927, 15.356], [5.311, 6.202, 15.666], [2.243, 7.552, 12.053], [7.045, 9.307, 17.667], [3.205, 8.818, 16.123], [1.643, 5.16, 17.018], [9.022, 8.205, 18.19], [10.086, 5.268, 18.437], [8.964, 7.759, 14.276], [7.145, 1.195, 14.969], [0.694, 5.023, 14.488], [9.57, 6.265, 16.509], [8.357, 1.777, 21.437], [3.761, 9.89, 14.446], [8.36, 3.147, 19.291], [8.859, 5.376, 14.484], [1.379, 2.297, 16.441], [9.819, 1.518, 15.15]]}, "run_times": ["melt and quench of 2 cells with the learned potential PET-MAD, 64 runs (174 atoms): 2,757 to 5,370 s each on 4 vCPUs (AMD EPYC, Intel Xeon).", "r²SCAN relaxation, 128 runs (174 atoms): 119 to 1,285 s each on 16 vCPUs (AMD EPYC, Intel Xeon).", "HSE06 single point, 3 runs (174 atoms): 583 to 1,109 s each on 16 vCPUs (AMD EPYC, Intel Xeon)."]}